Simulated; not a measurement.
{"series": "Ag on Al's site in different crystals, at a charge of −2, as a scatterer of heat", "what_changes": "the host, in order of its own conductivity", "about": "These values are gathered from the members' own records, and the series may have further members that aren't given here. A pair of members is compared in the methods that have both. The methods disagree on it if two put it in opposite orders, each by more than any stated margin, and it's otherwise too close to tell if one is within that margin. Signs are counted likewise. A percentage is null where the mean size is within the margin. Agreement between methods doesn't show that they're right.", "quantities": [{"quantity": "the thermal resistivity that 1e20 defects per cm³ add at 300 K, in m K/kW", "methods_and_checks": ["Each value is from VASP's force constants in that method, our T-matrix for one defect, and phono3py's Boltzmann equation, with our own sum over the three lowest branches. HSE06 and PBEsol take part of their force constants from r²SCAN, so the three aren't independent. Scattering by free carriers is left out, and for dopants that give them the measured added resistivity is typically four times r²SCAN's. For other impurities r²SCAN's is typically off by a factor of 1.6, either way. Both missed our pass mark of 1.5. Defects nearly always lower the conductivity, so the tally of signs says little here."], "members": [{"member": "Al2O3", "note": "In r²SCAN the guest has moved 0.5 Å off the site of the Al that it replaces, so it isn't a plain substitution.", "r²SCAN": 13.0, "HSE06": 13.1, "PBEsol": 13.5}, {"member": "AlN", "r²SCAN": 5.75, "HSE06": 5.72, "PBEsol": 6.26}], "agreement": {"all methods": {"on_each_member's_sign": {"agree": 2, "disagree": 0}, "on_each_pair's_order": {"agree": 1, "disagree": 0}}, "HSE06 against r²SCAN": {"on_each_member's_sign": {"agree": 2, "disagree": 0}, "on_each_pair's_order": {"agree": 1, "disagree": 0}, "mean_difference": 0.035, "mean_absolute_difference_as_percent_of_the_mean_size": 0.7, "mean_absolute_difference_in_changes_between_members_as_percent_of_their_mean_size": 1.8}, "PBEsol against r²SCAN": {"on_each_member's_sign": {"agree": 2, "disagree": 0}, "on_each_pair's_order": {"agree": 1, "disagree": 0}, "mean_difference": 0.505, "mean_absolute_difference_as_percent_of_the_mean_size": 5.4, "mean_absolute_difference_in_changes_between_members_as_percent_of_their_mean_size": 0.1}}}, {"quantity": "the fall in the conductivity, as a mean over directions, at 300 K with 1e20 defects per cm³, in per cent", "methods_and_checks": ["Each value is from VASP's force constants in that method, our T-matrix for one defect, and phono3py's Boltzmann equation, with our own sum over the three lowest branches. HSE06 and PBEsol take part of their force constants from r²SCAN, so the three aren't independent. Scattering by free carriers is left out, and for dopants that give them the measured added resistivity is typically four times r²SCAN's. For other impurities r²SCAN's is typically off by a factor of 1.6, either way. Both missed our pass mark of 1.5. Defects nearly always lower the conductivity, so the tally of signs says little here."], "members": [{"member": "Al2O3", "note": "In r²SCAN the guest has moved 0.5 Å off the site of the Al that it replaces, so it isn't a plain substitution.", "r²SCAN": 33.5, "HSE06": 32.5, "PBEsol": 32.7}, {"member": "AlN", "r²SCAN": 66.1, "HSE06": 65.7, "PBEsol": 65.9}], "agreement": {"margin": 1.0, "all methods": {"on_each_member's_sign": {"agree": 2, "disagree": 0}, "on_each_pair's_order": {"agree": 1, "disagree": 0}}, "HSE06 against r²SCAN": {"on_each_member's_sign": {"agree": 2, "disagree": 0}, "on_each_pair's_order": {"agree": 1, "disagree": 0}, "mean_difference": -0.7, "mean_absolute_difference_as_percent_of_the_mean_size": 1.4, "mean_absolute_difference_in_changes_between_members_as_percent_of_their_mean_size": 1.8}, "PBEsol against r²SCAN": {"on_each_member's_sign": {"agree": 2, "disagree": 0}, "on_each_pair's_order": {"agree": 1, "disagree": 0}, "mean_difference": -0.5, "mean_absolute_difference_as_percent_of_the_mean_size": 1.0, "mean_absolute_difference_in_changes_between_members_as_percent_of_their_mean_size": 1.8}}}, {"quantity": "the guest's mean stiffness against being moved alone, as a change in per cent from that of the atom that it replaces", "methods_and_checks": ["Each value is from VASP's force constants in that method, our T-matrix for one defect, and phono3py's Boltzmann equation, with our own sum over the three lowest branches. HSE06 and PBEsol take part of their force constants from r²SCAN, so the three aren't independent. Scattering by free carriers is left out, and for dopants that give them the measured added resistivity is typically four times r²SCAN's. For other impurities r²SCAN's is typically off by a factor of 1.6, either way. Both missed our pass mark of 1.5."], "members": [{"member": "Al2O3", "note": "In r²SCAN the guest has moved 0.5 Å off the site of the Al that it replaces, so it isn't a plain substitution.", "r²SCAN": -34.0, "HSE06": -33.0, "PBEsol": -35.0}, {"member": "AlN", "r²SCAN": -67.0, "HSE06": -65.0, "PBEsol": -67.0}], "agreement": {"margin": 2.0, "all methods": {"on_each_member's_sign": {"agree": 2, "disagree": 0}, "on_each_pair's_order": {"agree": 1, "disagree": 0}}, "HSE06 against r²SCAN": {"on_each_member's_sign": {"agree": 2, "disagree": 0}, "on_each_pair's_order": {"agree": 1, "disagree": 0}, "mean_difference": 1.5, "mean_absolute_difference_as_percent_of_the_mean_size": 3.0, "mean_absolute_difference_in_changes_between_members_as_percent_of_their_mean_size": 3.0}, "PBEsol against r²SCAN": {"on_each_member's_sign": {"agree": 2, "disagree": 0}, "on_each_pair's_order": {"agree": 1, "disagree": 0}, "mean_difference": -0.5, "mean_absolute_difference_as_percent_of_the_mean_size": 1.0, "mean_absolute_difference_in_changes_between_members_as_percent_of_their_mean_size": 3.0}}}]}